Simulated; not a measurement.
{"formula": "PtP2S6", "space_group": "C2", "property": "point defect", "of": {"defect": "Cl on S's site", "site": ["S", "4c", 0.2398, -0.0002, 0.7568]}, "method": {"name": "r²SCAN+rVV10 supercell at one k-point, searched from several starting structures in PBEsol, corrected for its size, and set against HSE06's band edges", "program": "VASP 6.6.1, with our DFT code for the band edges and the permittivity, and pydefect 0.10.1 for the correction"}, "notes": ["Charges from +3 to −1 were calculated, in a supercell of 54 atoms whose images lie 10.0 Å apart. There, at one mean-value k-point, away from Γ, VASP relaxed 18 defect structures with PBEsol, and then, with r²SCAN+rVV10, the best at each charge that the defect held. A relaxation stops, often at its first step in the second functional, once it is predicted to gain under 4 meV more in the first or 8 meV in the second, and that gain is counted. One that runs out of steps may have up to 50 meV left. The size correction (after Kumagai and Oba) uses a static permittivity of 5.3 to 11.5 by axis. Of three sites it is on the one that is lowest at a charge of +1, by 0.03 and 0.03 eV in PBEsol. Its other charges were started only there, and on another site its levels may differ.", "Cl₂ is taken as no richer than at 1000 K and 1 bar, and all else is at 0 K.", "The remaining notes are on the crystal's structure and ground state.", "The gap in r²SCAN+rVV10 is typically 20 to 30% too narrow, by our tests."], "caution": "Some of these results are doubtful; see the notes after them.", "values": {"host_band_gap_eV": 1.91, "stable_charges": [1, 0, -1], "transition_levels": [{"charges": "+1/0", "above_valence_band_eV": 0.74, "below_conduction_band_eV": 1.17}, {"charges": "0/-1", "above_valence_band_eV": 1.73, "below_conduction_band_eV": 0.18}], "formation_energy_with_fermi_level_at_valence_band_top_eV": {"+1": 0.29, "0": 1.03, "-1": 2.76}, "formation_energy_with_fermi_level_in_mid_gap_eV": 1.03, "growth_for_these_energies": {"favours_the_defect": "most", "chemical_potentials_from_elements_at_0_K_eV": {"Cl": -1.2, "S": -0.06}, "in_equilibrium_with": ["the phases into which the crystal would decompose, in its place", "Cl₂ gas at 1000 K and 1 bar", "solid PtP₂ from the Materials Project", "solid P₄S₁₀ from the Materials Project", "solid PtS₂ from the Materials Project"]}, "unpaired_electrons": {"+1": 0, "0": 1, "-1": 0}, "capture_of_a_carrier": {"charge_before": 1, "captures": "electron", "zero_phonon_line_eV": 1.17, "relaxation_energy_eV": 0.46, "mean_phonon_energy_meV": 30, "huang_rhys_factor": 15.2, "classical_barrier_to_nonradiative_capture_eV": 0.28, "emission_peak_if_radiative_eV": 0.71, "emission_width_at_300_K_eV": 0.38}}, "structure": {"cell": {"a": 5.784, "b": 10.016, "c": 6.705, "beta": 106.22}, "sites": [["Pt", "2a", 0, 0, 0], ["P", "4c", 0.0548, 0.6667, 0.1679], ["S", "4c", 0.2378, 0.8411, 0.2447], ["S", "4c", 0.2372, 0.1596, 0.2427], ["S", "4c", 0.2398, -0.0002, 0.7568]], "relaxed_in": "r²SCAN+rVV10", "starting_structure": "a calculated one from the Alexandria database"}, "ground_state": {"method": "r²SCAN+rVV10", "program": "our DFT code", "energy_above_hull_meV_per_atom": 8, "magnetic_order": "none"}, "notes_on_the_results": {"notes": ["Aligned by the mean electrostatic potential, HSE06's valence-band top lies 0.40 eV below r²SCAN+rVV10's, and its conduction-band bottom 0.24 eV above r²SCAN+rVV10's, whose gap is 1.27 eV with the supercell's settings. These values leave out spin–orbit coupling, which narrows the ground state's gap by 0.06 eV. Unless it is said below, a deep level stays put while those edges move, so its depth changes by that edge's shift.", "At a charge of +1, it has 1 P at 2.10 Å, where S had 1 P at 2.03 Å and 1 Pt at 2.42 Å (of which 1 Pt is now 2.63 Å away). At a charge of 0, with one unpaired electron and 74% of the atoms' spin on one Pt and one S, it has 1 P at 2.00 Å, where S had 1 P at 2.03 Å and 1 Pt at 2.42 Å (of which 1 Pt is now 3.13 Å away), and lies 0.5 Å off the site. At a charge of −1, it has 1 P at 2.00 Å, where S had 1 P at 2.03 Å and 1 Pt at 2.42 Å (of which 1 Pt is now 3.27 Å away), and lies 0.4 Å off the site.", "These energies put the crystal 8 meV per atom above its competing phases of other formulas, which is within the functional's error, so it is taken as level with them, which narrows the chemical potentials' range or fixes them.", "At a charge of +1 the defect can capture an electron from the conduction-band bottom, which frees 1.17 eV. The atoms then move, by 4.4 amu^½ Å in mass-weighted distance, and give 0.46 eV to phonons, so the emission peaks at 0.71 eV. Of that relaxation, 0.03 eV is the correction for the cell's size, mostly for the ions' polarisation beyond it. The motion and its forces are only those within the cell. By the forces that set off that motion, the phonons' mean energy is 30 meV, and so the Huang–Rhys factor is 15. That makes the band 0.28 eV wide at half its height in the cold, and 0.38 eV at 300 K. The two states' parabolas cross 0.28 eV up, which is the classical barrier to capture without light. Any error in HSE06's gap passes into these energies. Stiff modes rule the phonons' mean energy, so the Huang–Rhys factor is a lower bound. In our tests in GaN, this method's emission peaks were 0.15 to 0.9 eV too low.", "The level (0/−1) lies inside r²SCAN's own conduction band, and would leave the gap if it moved with that edge to HSE06's. Only the nearest neighbours are listed, so longer bonds may be left out."], "on_the_method": {"known_error": "Twenty donors' levels were 0.15 eV from measured ones on average, but the seven deeper than 0.1 eV were 0.4 off and the worst 1.4; formation energies were 0.5 eV off for Schottky and Frenkel pairs, nearly all in halides, and a like calculation of neutral oxygen vacancies was 0.8 eV off."}}, "run_times": {"this_property": ["Our DFT code, r²SCAN single point, 2 runs (9 atoms): 7 s (48 k-points) and 19 s (192 k-points) on 4 vCPUs (AMD EPYC).", "Our DFT code, r²SCAN single point with band energies, 3 runs (9 atoms, 48 k-points): from 9 s (bands at 10 k-points) to 23 s (bands at 120 k-points) on 4 vCPUs (AMD EPYC), summing to 44 s.", "Our DFT code, HSE06 single point with band energies (9 atoms, 100 k-points, bands at 8 k-points): 1.9 min on 16 vCPUs (Intel Xeon).", "Our DFT code, r²SCAN single point with band energies (9 atoms, 100 k-points, bands at 4 k-points): 11 s on 4 vCPUs (Intel Xeon).", "Our DFT code, r²SCAN DFPT Γ-point phonons, permittivity and Born charges with their ground state (9 atoms, 108 k-points, further k-points of its own for the field's response): 54 s on 16 vCPUs (Intel Xeon).", "pydefect, finite-size charge corrections, 18 runs: 2 to 4 s each on 4 vCPUs, summing to 50 s.", "Its runs, timed or not, include those on the perfect crystal, and any on an element, but not those behind its hull of competing phases."]}}